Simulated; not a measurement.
{"molecule": "SiMe3(NC4H8)", "what": "The cross section and rate for the ionisation of trimethyl(pyrrolidino)silane by electrons, with its polarisability, in the gas", "formula": "C7H17NSi", "ligands": {"Me": "methyl", "NC4H8": "pyrrolidino"}, "about": "Each species is calculated as one molecule in vacuum, in its lowest form found. Molecules are chosen to fill series, and some have never been made.", "series": ["The ions of MMe3(NC4H8), in the gas", "The ions of SiMe3X, in the gas", "The ions of SiMeₙ(NC4H8), in the gas"], "method": {"structure": "The lowest form found of the neutral, a singlet, from starts that the learned potential OrbMol-v2 proposed. It was relaxed in ωB97X-D3(BJ), in PySCF.", "cross_section": "The binary-encounter-Bethe (BEB) model of Kim and Rudd (Phys. Rev. A 50, 3954), a formula with no fitted constant, on the binding and kinetic energies of Hartree–Fock orbitals from PySCF 2.15.1. Those are in def2-TZVP. The level with the largest share (99%) of the orbital that ωB97X-D3(BJ)'s ion lacks is moved to ωB97M-V's vertical ionisation energy, as is any that lies above that, and the others keep Hartree–Fock's energies, which are often too deep. The rates depend strongly on those levels, so they're rougher than the peak. It's the total over all the ions that a collision gives, but leaves out excitation followed by autoionisation. Orbitals of like energies are listed together. Atoms beyond Ne have that basis uncontracted, and SBKJC core potentials, after Huo and Kim (Chem. Phys. Lett. 319, 576). Ionisation from those cores is left out.", "on_G₀W₀'s_levels": "The same sum, on ωB97X-D3(BJ)'s orbitals in that basis, with their binding energies from PySCF's G₀W₀ (density-fitted, by analytic continuation), and with no level moved. Each estimates a band of the photoelectron spectrum, without spin–orbit coupling, though beyond about 20 eV a real band often breaks up into satellites. Levels that DFT puts deeper than 40 eV only keep DFT's energies, and are marked so. A level's make-up is Löwdin's, in the free atoms' orbitals.", "dipole_and_polarisability": "ωB97M-V without its VV10 term, in PySCF, with all electrons in x2c-TZVPPall and diffuse functions. The polarisability is the electronic part alone, from the dipole in small static fields."}, "checks_against_measurements": ["On 13 measured peak cross sections of main-group molecules (etchants, CO2 and halides of Si, Ga, Ge and Sn), BEB on Hartree–Fock's levels is off by a mean of 1.54 Å² (20.6%), and it misses the limits that were set beforehand (20% in values, 50% in their differences, and 85% of those with the right sign). Its mean signed error is -9.8%, and its largest is 3.71 Å². Its differences between related molecules are 38% off, and 10 of the 11 that are clearly not zero have the right sign. On those 13, BEB on G₀W₀'s levels is off by 22.7%, and misses the limits too. On 7 more (alcohols, oxides of nitrogen and C2H2), which are too few to judge, the two are off by 12.5% and 20.6%, or 16.1% and 19.5% with a rough value for SiMe4.", "The rates, and the cross sections away from the peak, aren't checked.", "On 240 measured photoelectron bands up to 20 eV, of 50 small closed-shell molecules with no metal (matched in order), G₀W₀ is off by a mean of 0.24 eV (1.6%) and at most 1.0 eV, which passes the limit of 3% that was set beforehand. On 58 measured first bands of closed shells, many with heavy atoms, G₀W₀ is off by a mean of 0.15 eV (1.3%) and at most 0.5 eV, which passes the limit of 3% that was set beforehand. Radicals' aren't checked.", "On 16 measured polarisabilities (of hydrides, halides, three metallocenes and OsO4), ωB97M-V is off by a mean of 0.31 Å³ (3.6%), which passes the limit of 6% that was set beforehand, as do its trends. It had no case like this one, so this counts as unchecked."], "vertical_ionisation_energy_eV": {"ωB97M-V": 7.97, "PBE0-D3(BJ)": 7.75, "r²SCAN-D4": 7.64, "B2GP-PLYP-D3(BJ)": 7.97, "CCSD(T)": 8.07}, "Hartree–Fock_orbitals_[binding_eV,kinetic_eV,electrons]": [[9.3, 41.7, 2, "moved to the ionisation energy"], [11.6, 29.5, 4], [12.3, 30.5, 2], [12.5, 37.4, 2], [13.0, 35.0, 4], [14.0, 34.3, 2], [14.4, 27.1, 6], [15.0, 25.0, 6], [15.3, 26.3, 2], [16.0, 23.9, 2], [16.0, 28.9, 2], [17.8, 23.8, 2], [18.7, 27.5, 2], [21.2, 35.6, 2], [21.7, 37.1, 2], [24.9, 33.0, 4], [26.0, 30.3, 2], [26.4, 37.3, 2], [27.7, 38.0, 2], [32.9, 43.1, 2], [305.2, 435.9, 14], [422.2, 601.8, 2]], "BEB_cross_section_Å²": {"8 eV": 0.00491, "10 eV": 0.393, "12 eV": 0.832, "15 eV": 2.7, "20 eV": 8.02, "30 eV": 15.9, "50 eV": 22.5, "70 eV": 23.9, "100 eV": 23.2, "200 eV": 18.3, "500 eV": 10.7, "1000 eV": 6.44}, "its_peak": {"eV": 74, "Å²": 23.9}, "BEB_rate_coefficient_for_Maxwellian_electrons_m³_per_s": {"kT = 2 eV": {"value": 6e-16, "with_the_methods'_highest_and_lowest_ionisation_energies": [5.8e-16, 7e-16]}, "kT = 3 eV": {"value": 4.5e-15, "with_the_methods'_highest_and_lowest_ionisation_energies": [4.4e-15, 4.8e-15]}, "kT = 5 eV": {"value": 2.9e-14, "with_the_methods'_highest_and_lowest_ionisation_energies": [2.9e-14, 3e-14]}, "kT = 10 eV": {"value": 1.6e-13, "with_the_methods'_highest_and_lowest_ionisation_energies": [1.6e-13, 1.6e-13]}}, "on_G₀W₀'s_levels": {"G₀W₀_levels_[binding_eV,kinetic_eV,electrons,make-up]": [[8.3, 42.8, 2, "66% N 2p"], [10.8, 30.1, 4, "66% C 2p"], [11.6, 38.8, 2, "48% C 2p, 29% N 2p"], [11.7, 31.0, 2, "51% C 2p, 47% H 1s"], [12.1, 35.7, 4, "76% C 2p"], [13.1, 33.6, 2, "52% C 2p, 30% H 1s"], [13.5, 28.9, 4, "57% C 2p, 36% H 1s"], [13.7, 26.7, 2, "60% C 2p, 37% H 1s"], [14.2, 25.7, 8, "59% C 2p, 32% H 1s"], [14.9, 24.3, 2, "63% C 2p"], [14.9, 30.0, 2, "56% C 2p, 27% H 1s"], [16.4, 24.1, 2, "63% C 2p, 23% H 1s"], [17.1, 27.7, 2, "42% C 2p, 23% N 2p"], [19.1, 36.7, 2, "30% C 2s, 29% H 1s"], [19.3, 37.8, 2, "28% C 2p, 25% C 2s"], [21.9, 33.9, 4, "52% C 2s, 37% H 1s"], [22.7, 31.2, 2, "49% C 2s, 32% H 1s"], [23.1, 38.2, 2, "52% C 2s, 22% H 1s"], [23.9, 38.2, 2, "44% C 2s"], [27.9, 43.4, 2, "34% N 2s, 33% C 2s"], [279.2, 435.5, 14, "99% C 1s", "DFT's"], [391.2, 601.3, 2, "100% N 1s", "DFT's"]], "BEB_cross_section_Å²": {"10 eV": 0.295, "12 eV": 0.961, "15 eV": 3.69, "20 eV": 9.86, "30 eV": 18.7, "50 eV": 25.5, "70 eV": 26.8, "100 eV": 25.8, "200 eV": 20.1, "500 eV": 11.6, "1000 eV": 7.0}, "its_peak": {"eV": 71, "Å²": 26.8}, "BEB_rate_coefficient_for_Maxwellian_electrons_m³_per_s": {"kT = 2 eV": 6.7e-16, "kT = 3 eV": 5.4e-15, "kT = 5 eV": 3.5e-14, "kT = 10 eV": 1.9e-13}, "agreement": "Its first level, at 8.29 eV, is 4% above ωB97M-V's vertical ionisation energy. Its peak is 12% above that on Hartree–Fock's levels, and its rate at kT = 3 eV is 20% above theirs."}, "in_ωB97M-V": {"dipole_moment_D": 0.35, "mean_polarisability_Å³": 17.4}, "atoms_in_ωB97X-D3(BJ)_Å": "Si 0.000 0.000 0.000; C 0.941 0.978 -1.286; H 0.312 1.221 -2.157; H 1.801 0.394 -1.654; H 1.325 1.921 -0.867; C 1.128 -0.503 1.404; H 1.520 0.379 1.935; H 0.610 -1.141 2.137; H 1.985 -1.076 1.016; C -0.693 -1.549 -0.804; H -1.262 -2.153 -0.080; H 0.113 -2.183 -1.209; H -1.370 -1.297 -1.636; C -2.875 1.883 2.120; C -2.971 2.627 0.766; C -2.167 1.752 -0.214; N -1.250 1.012 0.643; C -2.033 0.631 1.812; H -2.365 2.508 2.867; H -3.862 1.619 2.530; H -2.517 3.626 0.843; H -4.010 2.765 0.430; H -1.619 2.343 -0.963; H -2.855 1.073 -0.763; H -2.702 -0.230 1.596; H -1.379 0.340 2.648", "run_times": ["ωB97X-D3(BJ) relaxations of a neutral species, with its vibrations, and its single points in four functionals and with spin–orbit coupling, and its ions at that structure, its Hartree–Fock orbitals and its dipole in small fields, in PySCF (26 atoms): 1,255 s on 8 vCPUs (AMD EPYC).", "ωB97X-D3(BJ) single points of a neutral and its cation, with the neutral's Hartree–Fock orbitals and G0W0 levels, in PySCF (26 atoms): 302 s on 8 vCPUs (AMD EPYC)."]}